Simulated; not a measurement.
{"formula": "Mg3Ni2Sn3", "space_group": "Cmcm", "property": "relaxed structure and formation energy", "method": {"name": "r²SCAN", "program": "dft", "known_error": "On alloys and other crystals with few anions or none in our tests, it missed measured formation enthalpies by 0.05 eV per atom and volumes by 1.5% on average. Its competing phases and elements may have used any of our builds. Put on one zero, their energies agreed within 0.13 meV per atom in nine of ten, but about one magnetic run in fifty ended in another state."}, "notes": ["A learned potential took the relaxation's first steps, and DFT finished it. No distortion of lower symmetry was looked for, except any that an order of spins or orbitals brings, so the crystal may be unstable against one.", "The values with spin–orbit coupling rest on a further run, with no atom moved. All the others leave it out.", "The hull is built from a list of measured and predicted phases of these elements, in the same method. Most of those were relaxed by a learned potential and then loosely by DFT, which in a few left the potential's cell as it was.", "In our tests the cohesive energies of 22 transition metals missed by 0.4 eV per atom on average, and a compound carries its elements' errors in proportion.", "The states at the Fermi level are averaged over about 0.1 eV.", "A label such as Mg1 counts that element's sites, in the structure's order.", "The formation energy is relative to hcp Mg, ferromagnetic fcc Ni and grey Sn.", "Our list of phases has no other structure of this formula, so none was compared.", "r²SCAN puts grey tin, the reference for Sn, about 0.1 eV per atom too far below white tin, the metal (against the real difference in Mehl et al., arXiv:2010.07168). So a metal's formation energy can be about 0.1 eV too high for each Sn atom, as our fit to measured intermetallics also finds, with a wide scatter. That changes its energy above the hull only where elemental Sn is a competing phase."], "structure": {"cell": {"a": 4.258, "b": 9.988, "c": 14.728}, "sites": [["Mg", "4c", 0, 0.1583, 0.25], ["Mg", "8f", 0, 0.4408, 0.1206], ["Ni", "8f", 0, 0.2807, 0.6119], ["Sn", "4c", 0, 0.8664, 0.25], ["Sn", "8f", 0, 0.1393, 0.0376]], "relaxed_in": "r²SCAN", "before_relaxation": {"source": "a calculated one from the Alexandria database", "space_group": "Cmcm", "cell": {"a": 4.306, "b": 10.086, "c": 14.795}, "sites": [["Mg", "4c", 0, 0.1616, 0.25], ["Mg", "8f", 0, 0.4429, 0.1203], ["Ni", "8f", 0, 0.2807, 0.6135], ["Sn", "4c", 0, 0.871, 0.25], ["Sn", "8f", 0, 0.1399, 0.0376]]}}, "values": {"formation_energy_eV_per_atom": -0.174, "energy_above_hull_meV_per_atom": 81, "cohesive_energy_eV_per_atom": 3.2, "band_gap_eV": 0.0, "states_at_fermi_level_per_eV_per_atom": 0.41, "unenhanced_sommerfeld_coefficient_mJ_per_K2_per_mol_of_atoms": 0.97, "density_g_per_cm3": 5.8, "volume_Å3_per_atom": 19.57, "magnetic_order": "none", "formation_energy_with_spin_orbit_eV_per_atom": -0.173, "band_gap_with_spin_orbit_eV": 0.0, "states_at_fermi_level_with_spin_orbit_per_eV_per_atom": 0.41, "dimensions_of_bonding": 3, "is_polar": false, "nearest_neighbours_Å": {"Ni–Sn": 2.51, "Mg–Ni": 2.78, "Mg–Sn": 2.91}, "neighbours": {"Mg1": "5 Sn (1 at 2.91, 2 at 2.98 and 2 at 3.13 Å), 4 Ni at 3.01 Å and 6 Mg (2 at 3.40 and 4 at 3.59 Å)", "Mg2": "3 Ni (1 at 2.78 and 2 at 3.07 Å), 7 Sn at 2.95 to 3.26 Å and 3 Mg (1 at 3.40 and 2 at 3.59 Å)", "Ni": "4 Sn (1 at 2.51, 2 at 2.52 and 1 at 2.62 Å) and 5 Mg (1 at 2.78, 2 at 3.01 and 2 at 3.07 Å)", "Sn1": "2 Ni at 2.51 Å (108° apart) and 7 Mg (1 at 2.91, 4 at 2.95 and 2 at 2.98 Å)", "Sn2": "3 Ni (2 at 2.52 and 1 at 2.62 Å), 3 Sn (1 at 2.99 and 2 at 3.26 Å) and 6 Mg at 3.13 to 3.26 Å"}, "shortest_distances_of_other_pairs_Å": {"Ni–Ni": 3.97}, "lowest_mixture_of_other_formulas": [{"formula": "MgNiSn", "space_group": "Pnma", "share_of_atoms": 0.75, "formation_energy_eV_per_atom": -0.274, "structure_is_from": "Alexandria"}, {"formula": "Mg2Sn", "space_group": "Fm-3m", "share_of_atoms": 0.188, "formation_energy_eV_per_atom": -0.26, "structure_is_from": "the Materials Project"}, {"formula": "Sn", "share_of_atoms": 0.062}], "energy_above_that_mixture_meV_per_atom": 81}, "notes_on_the_results": {"notes": ["No lower state came from starting with parallel or opposed spins."]}, "run_times": {"relaxation_and_ground_state": ["The learned potential PET-OMat, first guess at the structure, which DFT may not use (16 atoms): 7 s on 4 vCPUs (Intel Xeon).", "r²SCAN single point, 3 runs (16 atoms): from 14 s (120 k-points, light settings) to 28 s (128 k-points, light settings) on 4 vCPUs, summing to 62 s.", "r²SCAN single point, 9 runs: from 8 s (16 atoms, 120 k-points, spin-polarised, light settings) to 27 s (32 atoms, 64 k-points, spin-polarised, light settings) on 16 vCPUs (AMD EPYC), summing to 2.0 min.", "r²SCAN relaxation, 2 runs (16 atoms): 14 s (120 k-points, 7 steps) and 23 s (324 k-points, 6 steps) on 16 vCPUs (AMD EPYC).", "r²SCAN single point with band energies (16 atoms, 160 k-points, bands at 147 k-points): 23 s on 16 vCPUs (AMD EPYC).", "r²SCAN single point with density of states (16 atoms, 54 k-points, 432-point k-mesh for the density of states): 13 s on 16 vCPUs (AMD EPYC).", "r²SCAN+SOC single point with density of states (16 atoms, 54 k-points, 432-point k-mesh for the density of states): 42 s on 16 vCPUs (AMD EPYC).", "Together these used 68 vCPU-minutes."]}}